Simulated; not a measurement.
{"series": "surface segregation, as the dopant changes (crystal: Ge; face: (001)-2×1; cover: none; in a cell of four dimers)", "what_changes": "the dopant", "about": "These values are gathered from the members' own records, and the series may have further members that aren't given here. A pair of members is compared in the methods that have both. The methods disagree on it if two put it in opposite orders, each by more than any stated margin, and it's otherwise too close to tell if one is within that margin. Signs are counted likewise. A percentage is null where the mean size is within the margin. Agreement between methods doesn't show that they're right.", "quantities": [{"quantity": "the segregation energy from a deep layer to the lowest site in the outermost layer of the atoms that it replaces, with any cover left in place, in eV", "methods_and_checks": ["Plane-wave PAW DFT on slabs in the DFT code, with no zero-point terms. The structures were relaxed with r²SCAN+rVV10, and any other method is a single point on those. This sort of step missed our check against measurements. Against 6 measured segregation enthalpies on Si(001) and Ge(001), r²SCAN+rVV10 was off by 0.29 eV on average (53% of their mean size), and too low in 4. On the same structures the error was 0.30 eV (53%) in HSE06-D3(BJ), 0.26 eV (47%) in rev-vdW-DF2, 0.28 eV (51%) in RPBE. Of 9 differences over 0.3 eV between those cases, r²SCAN+rVV10 had the right sign in 8, and was off by 0.39 eV (72%) on average. The references are all one laboratory's, from growth that may not have reached equilibrium, and no compound was checked. RPBE has no dispersion term, so can put a state that dispersion binds, as it does a large adsorbed molecule, far too high. The methods' agreement is therefore also counted without it. "], "members": [{"member": "Al", "note": "Its own record lists a doubt.", "r²SCAN+rVV10": -0.28, "HSE06-D3(BJ)": -0.44, "rev-vdW-DF2": 0.13, "RPBE": 0.2}, {"member": "As", "r²SCAN+rVV10": -0.99, "HSE06-D3(BJ)": -0.95, "rev-vdW-DF2": -0.76, "RPBE": -0.76}, {"member": "B", "note": "Its own record lists a doubt.", "r²SCAN+rVV10": 0.06, "HSE06-D3(BJ)": 0.07, "rev-vdW-DF2": 0.45, "RPBE": 0.49}, {"member": "Bi", "note": "Its own record lists a doubt.", "r²SCAN+rVV10": -1.67, "HSE06-D3(BJ)": -1.42, "rev-vdW-DF2": -1.67, "RPBE": -1.8}, {"member": "C", "r²SCAN+rVV10": -0.51, "HSE06-D3(BJ)": -0.46, "rev-vdW-DF2": -0.28, "RPBE": -0.3}, {"member": "Ga", "note": "Its own record lists a doubt.", "r²SCAN+rVV10": -0.32, "HSE06-D3(BJ)": -0.36, "rev-vdW-DF2": -0.29, "RPBE": -0.35}, {"member": "In", "note": "Its own record lists a doubt.", "r²SCAN+rVV10": -0.95, "HSE06-D3(BJ)": -0.97, "rev-vdW-DF2": -0.88, "RPBE": -0.96}, {"member": "N", "note": "Its own record lists a doubt. The program warned of one of its states in HSE06-D3(BJ).", "r²SCAN+rVV10": -1.87, "HSE06-D3(BJ)": -1.84, "rev-vdW-DF2": -1.57, "RPBE": -1.6}, {"member": "P", "r²SCAN+rVV10": -0.83, "HSE06-D3(BJ)": -0.81, "rev-vdW-DF2": -0.58, "RPBE": -0.6}, {"member": "Pb", "note": "Its own record lists a doubt.", "r²SCAN+rVV10": -1.22, "HSE06-D3(BJ)": -1.15, "rev-vdW-DF2": -1.17, "RPBE": -1.24}, {"member": "S", "note": "Its own record lists a doubt. On a finer k-mesh, r²SCAN+rVV10 gives -3.03 eV. The program warned of one of its states in HSE06-D3(BJ).", "r²SCAN+rVV10": -2.95, "HSE06-D3(BJ)": -3.21, "rev-vdW-DF2": -2.45, "RPBE": -2.55}, {"member": "Sb", "note": "Its own record lists a doubt.", "r²SCAN+rVV10": -1.24, "HSE06-D3(BJ)": -1.17, "rev-vdW-DF2": -0.95, "RPBE": -1.03}, {"member": "Se", "note": "Its own record lists a doubt. On a finer k-mesh, r²SCAN+rVV10 gives -3.0 eV.", "r²SCAN+rVV10": -2.94, "HSE06-D3(BJ)": -3.14, "rev-vdW-DF2": -2.5, "RPBE": -2.6}, {"member": "Si", "r²SCAN+rVV10": 0.23, "HSE06-D3(BJ)": 0.22, "rev-vdW-DF2": 0.25, "RPBE": 0.26}, {"member": "Sn", "r²SCAN+rVV10": -0.49, "HSE06-D3(BJ)": -0.44, "rev-vdW-DF2": -0.49, "RPBE": -0.51}, {"member": "Te", "note": "Its own record lists a doubt.", "r²SCAN+rVV10": -3.27, "HSE06-D3(BJ)": -3.4, "rev-vdW-DF2": -2.79, "RPBE": -2.93}], "agreement": {"margin": 0.03, "all methods but RPBE": {"on_each_member's_sign": {"agree": 15, "disagree": 1}, "on_each_pair's_order": {"agree": 110, "disagree": 5, "too_close_to_tell": 5}}, "all methods": {"on_each_member's_sign": {"agree": 15, "disagree": 1}, "on_each_pair's_order": {"agree": 110, "disagree": 6, "too_close_to_tell": 4}}, "HSE06-D3(BJ) against r²SCAN+rVV10": {"on_each_member's_sign": {"agree": 16, "disagree": 0}, "on_each_pair's_order": {"agree": 113, "disagree": 1, "too_close_to_tell": 6}, "mean_difference": -0.0144, "mean_absolute_difference_as_percent_of_the_mean_size": 7.1, "mean_absolute_difference_in_changes_between_members_as_percent_of_their_mean_size": 11.1}, "rev-vdW-DF2 against r²SCAN+rVV10": {"on_each_member's_sign": {"agree": 15, "disagree": 1}, "on_each_pair's_order": {"agree": 113, "disagree": 3, "too_close_to_tell": 4}, "mean_difference": 0.231, "mean_absolute_difference_as_percent_of_the_mean_size": 18.6, "mean_absolute_difference_in_changes_between_members_as_percent_of_their_mean_size": 17.2}, "RPBE against r²SCAN+rVV10": {"on_each_member's_sign": {"agree": 15, "disagree": 1}, "on_each_pair's_order": {"agree": 113, "disagree": 4, "too_close_to_tell": 3}, "mean_difference": 0.185, "mean_absolute_difference_as_percent_of_the_mean_size": 17.1, "mean_absolute_difference_in_changes_between_members_as_percent_of_their_mean_size": 18.1}}}, {"quantity": "the segregation energy from a deep layer to the lowest site in the second outermost layer of the atoms that it replaces, with any cover left in place, in eV", "methods_and_checks": ["Plane-wave PAW DFT on slabs in the DFT code, with no zero-point terms. The structures were relaxed with r²SCAN+rVV10, and any other method is a single point on those. This sort of step missed our check against measurements. Against 6 measured segregation enthalpies on Si(001) and Ge(001), r²SCAN+rVV10 was off by 0.29 eV on average (53% of their mean size), and too low in 4. On the same structures the error was 0.30 eV (53%) in HSE06-D3(BJ), 0.26 eV (47%) in rev-vdW-DF2, 0.28 eV (51%) in RPBE. Of 9 differences over 0.3 eV between those cases, r²SCAN+rVV10 had the right sign in 8, and was off by 0.39 eV (72%) on average. The references are all one laboratory's, from growth that may not have reached equilibrium, and no compound was checked. RPBE has no dispersion term, so can put a state that dispersion binds, as it does a large adsorbed molecule, far too high. The methods' agreement is therefore also counted without it. "], "members": [{"member": "Al", "note": "Its own record lists a doubt.", "r²SCAN+rVV10": -0.02, "HSE06-D3(BJ)": -0.03, "rev-vdW-DF2": 0.04, "RPBE": 0.01}, {"member": "As", "r²SCAN+rVV10": -0.55, "HSE06-D3(BJ)": -0.57, "rev-vdW-DF2": -0.46, "RPBE": -0.45}, {"member": "B", "note": "Its own record lists a doubt.", "r²SCAN+rVV10": 0.0, "HSE06-D3(BJ)": -0.02, "rev-vdW-DF2": 0.27, "RPBE": 0.29}, {"member": "Bi", "note": "Its own record lists a doubt.", "r²SCAN+rVV10": -0.73, "HSE06-D3(BJ)": -0.69, "rev-vdW-DF2": -0.64, "RPBE": -0.63}, {"member": "C", "r²SCAN+rVV10": -0.33, "HSE06-D3(BJ)": -0.25, "rev-vdW-DF2": -0.38, "RPBE": -0.39}, {"member": "Ga", "note": "Its own record lists a doubt.", "r²SCAN+rVV10": 0.05, "HSE06-D3(BJ)": 0.02, "rev-vdW-DF2": 0.04, "RPBE": 0.02}, {"member": "In", "note": "Its own record lists a doubt.", "r²SCAN+rVV10": -0.33, "HSE06-D3(BJ)": -0.33, "rev-vdW-DF2": -0.32, "RPBE": -0.34}, {"member": "N", "note": "Its own record lists a doubt. On a finer k-mesh, r²SCAN+rVV10 gives -0.95 eV.", "r²SCAN+rVV10": -1.04, "HSE06-D3(BJ)": -1.14, "rev-vdW-DF2": -0.93, "RPBE": -0.92}, {"member": "P", "r²SCAN+rVV10": -0.57, "HSE06-D3(BJ)": -0.61, "rev-vdW-DF2": -0.48, "RPBE": -0.49}, {"member": "Pb", "note": "Its own record lists a doubt.", "r²SCAN+rVV10": -0.46, "HSE06-D3(BJ)": -0.35, "rev-vdW-DF2": -0.51, "RPBE": -0.51}, {"member": "S", "note": "Its own record lists a doubt. On a finer k-mesh, r²SCAN+rVV10 gives -1.54 eV. The program warned of one of its states in HSE06-D3(BJ).", "r²SCAN+rVV10": -1.47, "HSE06-D3(BJ)": -1.67, "rev-vdW-DF2": -1.08, "RPBE": -1.14}, {"member": "Sb", "note": "Its own record lists a doubt.", "r²SCAN+rVV10": -0.61, "HSE06-D3(BJ)": -0.63, "rev-vdW-DF2": -0.44, "RPBE": -0.53}, {"member": "Se", "note": "Its own record lists a doubt. On a finer k-mesh, r²SCAN+rVV10 gives -1.46 eV.", "r²SCAN+rVV10": -1.41, "HSE06-D3(BJ)": -1.57, "rev-vdW-DF2": -1.05, "RPBE": -1.13}, {"member": "Si", "r²SCAN+rVV10": 0.05, "HSE06-D3(BJ)": 0.06, "rev-vdW-DF2": 0.07, "RPBE": 0.06}, {"member": "Sn", "r²SCAN+rVV10": -0.22, "HSE06-D3(BJ)": -0.18, "rev-vdW-DF2": -0.22, "RPBE": -0.21}, {"member": "Te", "note": "Its own record lists a doubt.", "r²SCAN+rVV10": -1.69, "HSE06-D3(BJ)": -1.85, "rev-vdW-DF2": -1.48, "RPBE": -1.6}], "agreement": {"margin": 0.03, "all methods but RPBE": {"on_each_member's_sign": {"agree": 13, "disagree": 0, "too_close_to_tell": 3}, "on_each_pair's_order": {"agree": 105, "disagree": 6, "too_close_to_tell": 9}}, "all methods": {"on_each_member's_sign": {"agree": 13, "disagree": 0, "too_close_to_tell": 3}, "on_each_pair's_order": {"agree": 105, "disagree": 6, "too_close_to_tell": 9}}, "HSE06-D3(BJ) against r²SCAN+rVV10": {"on_each_member's_sign": {"agree": 13, "disagree": 0, "too_close_to_tell": 3}, "on_each_pair's_order": {"agree": 114, "disagree": 0, "too_close_to_tell": 6}, "mean_difference": -0.03, "mean_absolute_difference_as_percent_of_the_mean_size": 10.9, "mean_absolute_difference_in_changes_between_members_as_percent_of_their_mean_size": 15.4}, "rev-vdW-DF2 against r²SCAN+rVV10": {"on_each_member's_sign": {"agree": 14, "disagree": 0, "too_close_to_tell": 2}, "on_each_pair's_order": {"agree": 106, "disagree": 5, "too_close_to_tell": 9}, "mean_difference": 0.11, "mean_absolute_difference_as_percent_of_the_mean_size": 20.8, "mean_absolute_difference_in_changes_between_members_as_percent_of_their_mean_size": 24.3}, "RPBE against r²SCAN+rVV10": {"on_each_member's_sign": {"agree": 13, "disagree": 0, "too_close_to_tell": 3}, "on_each_pair's_order": {"agree": 109, "disagree": 3, "too_close_to_tell": 8}, "mean_difference": 0.0856, "mean_absolute_difference_as_percent_of_the_mean_size": 17.5, "mean_absolute_difference_in_changes_between_members_as_percent_of_their_mean_size": 21.1}}}]}